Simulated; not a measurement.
{"formula": "HfTiCu", "space_group": "P4/mmm", "property": "orbital make-up of the electronic states", "method": {"name": "r²SCAN, with Löwdin's projections of the states", "program": "our DFT code", "known_error": "In our tests on 61 crystals, our DFT code and VASP agreed within 0.05 eV on a centre and 1 point on a share nine times in ten, but another choice of orbitals often changes a share by 10 to 60% of itself, and typically moves a centre by 0.1 eV, or by 0.3 for an early metal's d and 0.7 for a metal's p."}, "notes": ["Our DFT code projects the states on free atoms' orbitals, made orthogonal by Löwdin's method, and our own script averages over energy, so counts and shares are approximate.", "A shell's centre is the mean energy of the middle 80% of its filled states, over all its element's atoms, and its marks are the means around their 10% and 90% points. Its count includes its share of the bonds, so a formally empty shell has one too.", "Energies are from the Fermi level, and states are counted down to −12 eV, or −17 for Hf 5d and Ti 3d. A shell may have gaps between its marks, so its centre is a mean and needn't be a level. Weight in a distant band can pull a mark far out, and the centre too.", "Densities of states are of both spins, and are converged to about 5%, except beside narrow peaks and in dips. Those at the Fermi level are averaged over about 0.1 eV, so beside a steep edge they take in its tail.", "The rest of the states lies in shells that aren't named, such as most elements' outer s, or in no orbital, as between the atoms. Most metals' empty p shells aren't projected on, so their neighbours' counts and shares take in part of that weight.", "These states are calculated without spin–orbit coupling, which would split Hf 5d."], "caution": "The crystal's structure or ground state is in some doubt; see the notes after the results.", "values": {"filled_shells": {"Hf 5d": {"electrons_per_atom": 3.2, "centre_eV": -1.86, "lower_mark_eV": -4.3, "upper_mark_eV": -0.5}, "Ti 3d": {"electrons_per_atom": 2.9, "centre_eV": -1.43, "lower_mark_eV": -3.7, "upper_mark_eV": -0.4}, "Cu 3d": {"electrons_per_atom": 9.7, "centre_eV": -3.52, "lower_mark_eV": -4.1, "upper_mark_eV": -2.5}}, "states_at_the_fermi_level_per_eV_per_atom": 0.49, "mean_states_per_eV_per_atom_in_ranges_from_the_fermi_level": {"−1.5 to 0 eV": 1.01, "−0.3 to 0 eV": 0.42, "0 to 0.3 eV": 0.58, "0 to 1.5 eV": 1.06}, "shares_at_the_fermi_level_percent": {"Ti 3d": 38, "Hf 5d": 22, "Cu 3d": 4, "the rest": 36}, "states_at_the_fermi_level_per_eV_per_atom_of_its_element": {"Hf 5d": 0.33, "Ti 3d": 0.56, "Cu 3d": 0.063}}, "structure": {"cell": {"a": 3.065, "c": 10.769}, "sites": [["Hf", "2g", 0, 0, 0.3327], ["Ti", "2h", 0.5, 0.5, 0.1493], ["Cu", "1a", 0, 0, 0], ["Cu", "1d", 0.5, 0.5, 0.5]], "relaxed_in": "r²SCAN", "starting_structure": "a calculated one from the Open Quantum Materials Database"}, "ground_state": {"method": "r²SCAN", "program": "our DFT code", "energy_above_hull_meV_per_atom": 24, "magnetic_order": "none"}, "notes_on_the_results": {"notes": ["Within 1.5 eV of the Fermi level the density of states, per eV and atom and averaged over about 0.1 eV, is highest (2.07) at the upper end of that range. Within 1.5 eV of the Fermi level it is lowest (0.40) at −0.20 eV.", "The remaining notes are on the crystal's structure and ground state.", "Another structure of this formula, one from OQMD in space group P4/nmm, lies 13 meV per atom below the crystal."]}, "run_times": {"this_property": ["Our DFT code, r²SCAN single point with density of states (6 atoms, 576 k-points, 2,646-point k-mesh for the density of states): 28 s on 4 vCPUs (AMD EPYC)."]}}